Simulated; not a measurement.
{"material": "an amorphous solid of 10.0% Ga, 30.0% Ge, 60.0% Se by atoms", "nominal_atomic_percent": {"Ga": 10.0, "Ge": 30.0, "Se": 60.0}, "how_its_cells_were_made": "A learned potential (a NEP) cooled 6 melts of about 100 atoms (starting temperature 1200 K) at 0.7 K/ps, under 0.3 GPa, and another, PET-MAD, annealed them. VASP, in r²SCAN+rVV10 without spin, then relaxed each glass's atoms and volume at 0 K. The melts were cooled under a load, which was chosen to bring six trial glasses near their measured densities. So fast a quench leaves more disorder than a real glass has, and the composition may really crystallise or unmix.", "cell": "Number 4 of 6. One cell's values scatter about the glass's.", "atoms_in_the_cell": {"Ga": 10, "Ge": 30, "Se": 60}, "structure": {"method": "A learned potential's quench, last relaxed in r²SCAN+rVV10 by our DFT code.", "cubic_cell_side_angstrom": 14.086, "positions_angstrom": {"Ga": [[14.02, 10.51, 0.05], [7.08, 2.75, 3.08], [5.03, 4.4, 7.99], [8.52, 12.92, 12.43], [12.29, 1.36, 7.51], [3.35, 1.6, 3.01], [1.94, 4.03, 7.74], [1.23, 3.52, 0.92], [2.44, 6.89, 6.37], [0.58, 2.24, 4.62]], "Ge": [[9.98, 2.32, 9.99], [5.79, 13.34, 7.89], [3.18, 6.96, 0.82], [4.75, 2.73, 0.1], [5.22, 11.72, 2.56], [10.21, 10.02, 13.53], [12.79, 7.31, 13.29], [10.6, 6.08, 11.03], [10.27, 12.94, 8.55], [12.68, 1.36, 1.94], [8.45, 5.3, 8.05], [6.71, 10.79, 5.33], [0.29, 12.49, 3.17], [11.44, 0.71, 12.65], [5.47, 0.23, 11.46], [10.54, 5.72, 2.78], [11.01, 8.28, 4.87], [11.64, 4.0, 13.61], [10.82, 9.89, 11.07], [4.14, 8.49, 3.87], [6.19, 13.81, 3.77], [7.44, 7.98, 12.38], [0.59, 11.09, 10.61], [3.09, 13.01, 9.06], [12.17, 11.73, 5.98], [1.81, 8.45, 11.33], [4.44, 7.15, 12.68], [5.64, 7.92, 7.05], [12.66, 5.55, 6.06], [8.92, 2.23, 5.95]], "Se": [[11.39, 7.47, 7.04], [9.08, 8.08, 10.6], [14.04, 8.86, 9.96], [7.39, 9.54, 7.21], [12.66, 6.94, 3.74], [0.6, 6.07, 7.75], [12.25, 13.12, 2.32], [2.1, 3.69, 3.23], [10.85, 3.3, 7.24], [3.44, 3.48, 9.48], [3.78, 0.3, 7.23], [9.14, 11.62, 10.47], [9.76, 12.2, 0.27], [2.95, 6.51, 10.85], [5.21, 1.82, 4.6], [13.27, 11.92, 12.32], [4.71, 8.7, 1.61], [1.94, 7.76, 4.17], [1.58, 11.42, 1.55], [5.93, 4.17, 1.56], [10.16, 5.83, 13.59], [5.83, 7.13, 4.82], [6.2, 12.65, 12.93], [0.87, 12.36, 8.63], [10.64, 10.6, 4.52], [1.76, 0.1, 4.2], [7.46, 10.73, 3.12], [12.15, 2.96, 11.52], [0.21, 11.07, 5.08], [3.11, 0.04, 11.15], [7.15, 3.2, 7.69], [9.17, 7.54, 3.62], [13.42, 5.13, 0.68], [6.18, 6.43, 8.81], [2.89, 3.97, 13.39], [6.98, 0.38, 9.58], [8.02, 0.6, 2.59], [11.79, 10.96, 8.16], [2.74, 10.64, 11.51], [8.44, 8.65, 0.31], [8.58, 4.11, 4.38], [0.63, 2.05, 7.04], [3.61, 4.73, 6.04], [3.49, 8.66, 7.58], [1.1, 8.31, 13.69], [11.69, 14.03, 5.65], [4.09, 0.65, 0.99], [6.43, 5.85, 12.51], [12.08, 9.2, 0.89], [5.92, 2.46, 12.14], [7.35, 13.05, 6.03], [9.05, 1.18, 12.21], [8.75, 4.57, 10.47], [12.53, 2.78, 3.8], [4.31, 10.82, 4.84], [0.39, 1.35, 0.46], [5.48, 9.22, 11.98], [12.12, 0.25, 9.64], [4.88, 11.43, 8.94], [10.72, 2.15, 0.8]]}}, "density": {"method": "The volume that VASP's r²SCAN+rVV10 gave after the learned potential's quench.", "known_error": "It was about 4% under the measured density in 32 chalcogenide glasses and films.", "g_per_cm3": 4.52}, "thermal_conductivity": {"method": "Calculated by the harmonic theory of Allen and Feldman, in r²SCAN+rVV10 without spin, by our plane-wave PAW DFT code. That relaxed the cell's atoms again at its volume, to 0.003 eV/Å, and found its force constants by perturbation theory, at 420 eV and Γ. They were interpolated to 4×4×4 wavevectors, with the long-ranged forces of the Born charges. A mode's diffusivity sums its couplings to the others by the heat flux, and we gave that sum's delta function a Gaussian's standard deviation of 0.43 meV, which is four spacings of the lower half of the modes. The modes have Bose–Einstein statistics, and the structure is frozen at every temperature. Anharmonicity, the long free paths of sound waves, any electrons' heat and a film's interfaces are left out.", "known_error": "It usually reads low, and it failed its check on changes. For about 35 chalcogenide glasses and films at room temperature, it gave a median of about 0.75 of the measured value, and 0.6 to 1.15 for eight in ten. Most bulk selenides read about 0.7, as did Ge₂Sb₂Te₅, the best-measured film, while one laboratory's films and two Te-rich glasses mostly read high. It followed the changes among bulk Ge–Ga–Se glasses, but among like tellurides it did worse than assuming none. Other temperatures are unchecked, and many such glasses soften or crystallise below 600 K.", "at_300_k_w_per_m_k": 0.181, "along_x_y_and_z_at_300_k_w_per_m_k": [0.181, 0.194, 0.169], "by_temperature_w_per_m_k": {"100 K": 0.16, "150 K": 0.172, "200 K": 0.177, "250 K": 0.18, "300 K": 0.181, "400 K": 0.183, "500 K": 0.184, "600 K": 0.184}}, "dielectric_response": {"method": "Perturbation theory in r²SCAN+rVV10 by our DFT code, on one shifted k-point, with the ions' part from the harmonic modes at Γ. One soft mode can dominate that part in a cell.", "known_error": "These weren't checked against measurements, and defect levels in a quenched cell's gap can inflate them. In 99 chalcogenide cells the electronic constant was a median 6% above that of a method in VASP, and the static one 9%.", "electronic_dielectric_constant": 7.49, "static_dielectric_constant": 12.7, "mean_born_charges_e": {"Ga": 2.47, "Ge": 2.27, "Se": -1.55}}, "run_times": ["r²SCAN+rVV10 relaxation, perturbation theory with a field and Allen–Feldman sums in our DFT code (100 atoms): 4,114 s on 16 vCPUs (AMD EPYC)."]}